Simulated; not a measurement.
{"formula": "Sr2As6O11", "space_group": "P1", "property": "spontaneous polarisation and its reversal", "method": {"name": "r²SCAN, by the Berry phase along a path from a relaxed non-polar structure, at 0 K", "program": "The DFT code, with our own scripts for that structure, the path, the branch and the barrier", "known_error": "In our tests on 22 ferroelectric phases, the polarisation at 0 K was typically 28% from the one measured at finite temperature and usually too high, by half or more in all five with barriers under 5 meV per atom. At worst it was 6.6 times the measured one in SrBi₂Ta₂O₉ and 3.5 times in Sn₂P₂S₆, or 1.9 and 2.3 times other published values, which we took up only after seeing those misses. No measurement tests the barrier or the field."}, "notes": ["The polarisation is the change from the reference, a non-polar structure halfway to the reversed crystal, on the one branch that the Berry phase follows over 7 points of a path from there to the crystal, which are interpolated and not relaxed. It is the charge that this route carries, and one that moves other atoms, or turns whole molecules, can give another size or the opposite sign.", "The components add as vectors along the cell's oblique axes, and so aren't projections.", "The reference was relaxed with its symmetry held, and is given with its own axes, origin and order of sites.", "The ideal field comes from the path's steepest slope of the energy against the polarisation, with the whole crystal turning over at once. Real crystals switch at far lower fields, by moving the walls between domains, if they don't break down first.", "References were sought only in the crystal's primitive cell. An antipolar order that needs a larger cell wasn't tried, and could lie far lower, even below the crystal.", "The remaining notes are on the crystal's structure and ground state.", "The gap in r²SCAN is typically 20 to 30% too narrow, by our tests."], "caution": "Some of these results are doubtful; see the notes after them.", "structure": {"cell": {"a": 5.206, "b": 6.895, "c": 8.998, "alpha": 70.06, "beta": 84.93, "gamma": 82.23}, "sites": [["Sr", "1a", 0, 0, 0], ["Sr", "1a", 0.4536, 0.6241, 0.8458], ["As", "1a", 0.0386, 0.9151, 0.5452], ["As", "1a", 0.4752, 0.7053, 0.3458], ["As", "1a", 0.4963, 0.1886, 0.2569], ["As", "1a", 0.5069, 0.1588, 0.7162], ["As", "1a", 0.9704, 0.4447, 0.1708], ["As", "1a", 0.979, 0.4305, 0.6253], ["O", "1a", 0.0127, 0.6357, 0.9973], ["O", "1a", 0.1131, 0.9737, 0.7042], ["O", "1a", 0.2036, 0.7481, 0.2474], ["O", "1a", 0.2275, 0.2472, 0.1308], ["O", "1a", 0.233, 0.3357, 0.7656], ["O", "1a", 0.3563, 0.773, 0.5235], ["O", "1a", 0.5166, 0.9645, 0.893], ["O", "1a", 0.6258, 0.9482, 0.2361], ["O", "1a", 0.7089, 0.3353, 0.1018], ["O", "1a", 0.7331, 0.3168, 0.7689], ["O", "1a", 0.8899, 0.6741, 0.6577]], "relaxed_in": "r²SCAN", "starting_structure": "a guess, made by putting other elements into another crystal's structure, and relaxing or resizing it with learned potentials"}, "values": {"spontaneous_polarisation_μC_per_cm2": 12.0, "switching_barrier_upper_bound_meV_per_atom": 4.3, "polar_well_depth_upper_bound_meV_per_atom": 1.2, "ideal_switching_field_upper_bound_MV_per_cm": 15.6, "its_components_along_the_axes_μC_per_cm2": {"a": -1.4, "b": -3.7, "c": -10.0}, "quanta_between_branches_μC_per_cm2": {"a": 27.8, "b": 36.8, "c": 48.0}, "shifts_along_the_polarisation_Å": {"Sr1": 0.06, "Sr2": 0.56, "As1": 0.25, "As2": -0.07, "As3": 0.12, "As4": 0.2, "As5": 0.13, "As6": 0.18, "O1": -0.01, "O2": 0.1, "O3": -0.63, "O4": 0.12, "O5": 0.23, "O6": -0.54, "O7": 0.26, "O8": 0.05, "O9": 0.13, "O10": 0.18, "O11": 0.1}, "reference_band_gap_eV": 2.98, "reference_energy_above_the_crystal_meV_per_atom": 1.2, "reference_structure": {"space_group": "P-1", "cell": {"a": 5.221, "b": 6.738, "c": 8.923, "alpha": 71.91, "beta": 85.82, "gamma": 80.53}, "sites": [["Sr", "2i", 0.2446, 0.8117, 0.4501], ["As", "2i", 0.2388, 0.8695, 0.8911], ["As", "2i", 0.263, 0.3735, 0.2693], ["As", "2i", 0.2709, 0.3532, 0.8232], ["O", "1a", 0, 0, 0], ["O", "2i", 0.0074, 0.4324, 0.6865], ["O", "2i", 0.0767, 0.8724, 0.7315], ["O", "2i", 0.2848, 0.1872, 0.4477], ["O", "2i", 0.4011, 0.103, 0.798], ["O", "2i", 0.4957, 0.4794, 0.677]]}}, "ground_state": {"method": "r²SCAN", "program": "dft", "energy_above_hull_meV_per_atom": 5, "magnetic_order": "none"}, "notes_on_the_results": {"notes": ["The shifts of the crystal's sites run from the reference to the crystal, and are measured from the mean of the O atoms. The largest shift in any direction is 0.91 Å, of O.", "The path has a hump, 45% of the way from the crystal to the reference. It may be far smaller or absent on a better path, and another route could be easier. Without the hump, the barrier would be the reference's own height.", "The path has a gap at every point that was calculated."]}, "run_times": {"this_property": ["r²SCAN relaxation (19 atoms, 36 k-points, 13 steps): 13 s on 16 vCPUs (AMD EPYC).", "r²SCAN single point (19 atoms, 140 k-points): 23 s on 16 vCPUs (Intel Xeon).", "r²SCAN single point with band energies, 2 runs (19 atoms, 36 k-points): 10 s (bands at 29 k-points) and 30 s (bands at 129 k-points) on 16 vCPUs (Intel Xeon).", "r²SCAN single point with Berry-phase polarisation, 7 runs (19 atoms, 60 k-points): 8 to 17 s each on 16 vCPUs, summing to 90 s.", "Together these used 44 vCPU-minutes."]}}